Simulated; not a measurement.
{"formula": "LaPt2Cu3", "space_group": "Cmmm", "property": "surface energy and work function", "of": {"face": "(0 0 1)", "terminations": ["Pt2Cu, with LaCu2 at 2.03 Å beneath it as cut", "LaCu2, with Pt2Cu at 2.03 Å beneath it as cut"]}, "method": {"name": "r²SCAN on a slab", "program": "dft", "known_error": "In our r²SCAN tests, work functions were 0.2 eV too low on average and up to 0.7 (37 faces of 16 crystals), and five elements' mean surface energies within 21% of measurement; compounds' are untested."}, "notes": ["The surface stress is rough: in our test on one face of a metal, it went from 0.8 to 1.9 N/m with the mesh and the thickness.", "The cut breaks 16.4 La–Pt (3.30 Å), 16.4 Pt–Cu (2.59 Å), 8.2 Cu–Cu (2.45 Å) and 8.2 La–Cu (3.44 Å) bonds per nm², for the two new faces together.", "The slab's two sides differ, so its energy and stress are their means, and any pair of numbers is in the order of the terminations.", "The slab is bare and stoichiometric. A learned potential (PET-OMat) chose its cut and starting positions, from which r²SCAN relaxed it, with its middle held. A reconstruction may have been missed, and no other thickness was tried.", "The values leave out spin–orbit coupling."], "values": {"mean_surface_energy_J_per_m2": 1.63, "work_function_eV": [4.95, 3.87], "mean_tensile_surface_stress_averaged_over_directions_N_per_m": 1.5, "outer_atoms_move_out_from_slab_middle_A": [{"Pt": -0.1, "Cu": 0.04}, {"La": -0.18, "Cu": 0.03}]}, "structure": {"cell": {"a": 5.553, "b": 8.772, "c": 4.068}, "sites": [["La", "2a", 0, 0, 0], ["Pt", "4f", 0.25, 0.25, 0.5], ["Cu", "2c", 0.5, 0, 0.5], ["Cu", "4i", 0, 0.3433, 0]], "relaxed_in": "r²SCAN", "starting_structure": "a guess, made by putting other elements into another crystal's structure, and relaxing or resizing it with learned potentials", "slab": {"atoms": 24, "thickness_A": 16.3, "surface_cell": {"a": 5.19, "b": 5.19, "gamma": 115.3}}}, "ground_state": {"method": "r²SCAN", "program": "dft", "energy_above_hull_meV_per_atom": 0, "magnetic_order": "none"}, "notes_on_the_results": {"notes": ["Another cut of this face gives 1.77 J/m²."]}, "run_times": {"this_property": ["The learned potential PET-OMat, first guess at the structure, which DFT may not use (6 atoms): 13 s on 4 vCPUs (AMD EPYC).", "The learned potential PET-OMat, screening and relaxations of candidate slabs, 4 runs (at most 112 atoms): from 42 s (1 face) to 1.9 min (12 faces) on 16 vCPUs, summing to 4.3 min.", "r²SCAN relaxation in a fixed cell, 5 runs (cell with vacuum): from 33 s (24 atoms, 49 k-points, 4 steps) to 4.2 min (48 atoms, 28 k-points, 5 steps) on 16 vCPUs (Intel Xeon), summing to 9.2 min.", "r²SCAN single point, 9 runs: from 24 s (6 atoms, 2,156 k-points) to 4.8 min (48 atoms, 66 k-points, cell with vacuum) on 16 vCPUs (Intel Xeon), summing to 13 min.", "r²SCAN single point (6 atoms, 1,936 k-points): 25 s on 4 vCPUs (Intel Xeon).", "Together these used 7.1 vCPU-hours.", "These runs were for 5 cuts of its faces together."]}}